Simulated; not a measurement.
{"formula": "BeP2", "space_group": "C2/c", "property": "quasiparticle band gap", "method": {"name": "G₀W₀ from r²SCAN, without phonons or spin–orbit coupling", "program": "dft", "known_error": "In our tests on 44 semiconductors without heavy atoms, none an oxide, G₀W₀ from r²SCAN missed the measured band gap by 0.15 eV on average, and was more often too wide."}, "notes": ["The DFT code gives the quasiparticle levels, and our own scripts extrapolate them in plane waves and k-points and interpolate them onto a denser mesh of k-points.", "Coordinates of k are in the reciprocal axes of the conventional cell."], "structure": {"cell": {"a": 10.041, "b": 10.04, "c": 7.923, "beta": 108.42}, "sites": [["Be", "8f", 0.0835, 0.1864, 0.0765], ["Be", "8f", 0.1703, 0.4394, 0.4269], ["P", "4e", 0, 0.067, 0.25], ["P", "4e", 0, 0.5578, 0.25], ["P", "8f", 0.0807, 0.312, 0.5796], ["P", "8f", 0.1659, 0.064, 0.9158], ["P", "8f", 0.2462, 0.3122, 0.2531]], "relaxed_in": "r²SCAN", "starting_structure": "a calculated one from the Materials Project"}, "values": {"band_gap_eV": 1.79, "gap_type": "indirect", "valence_top_at": "Γ", "conduction_bottom_at": "near k = (0.33, 0, 0.42)", "least_direct_gap_eV": 1.89, "least_direct_gap_at": "near k = (0.04, 0.1, −0.01)", "numerical_error_eV": 0.06, "quasiparticle_weight_at_valence_top": 0.78, "quasiparticle_weight_at_conduction_bottom": 0.79, "gap_between_the_same_states_in_r²SCAN_eV": 1.06, "gap_between_the_same_states_with_bare_exchange_eV": 6.7}, "ground_state": {"method": "r²SCAN", "program": "dft", "energy_above_hull_meV_per_atom": 0, "band_gap_eV": 1.06, "magnetic_order": "none"}, "notes_on_the_results": {"notes": ["On 16 k-points, with the screening and the empty bands cut off at 100 eV, G₀W₀'s gap is an unconverged 1.63 eV. Extrapolating the mesh, from 8 and 16 points, changes that by +0.03 eV. Extrapolating the basis, by runs with harder PAW files and cutoffs of up to 260 eV on a coarser mesh, and by a remainder that is fitted to higher cutoffs in small cells, changes it by +0.13 eV. An edge lies between the mesh's points, where the correction is interpolated. The numerical error is about ±0.06 eV, mostly from the basis."]}, "run_times": {"this_property": ["G₀W₀@r²SCAN quasiparticle energies with their ground state, 4 runs (24 atoms): from 11 s (2 k-points, 908 bands, 100 eV screening cutoff) to 40 s (2×2×2 k-mesh, 908 bands, 100 eV screening cutoff) on 4 vCPUs (AMD EPYC), summing to 1.9 min.", "G₀W₀@r²SCAN quasiparticle energies with their ground state, 2 runs (24 atoms): 21 s (16 k-points, 908 bands, 100 eV screening cutoff) and 52 s (2 k-points, 3,663 bands, 260 eV screening cutoff) on 16 vCPUs (AMD EPYC).", "r²SCAN single point with band energies (24 atoms, 32 k-points, bands at 3 k-points): 9 s on 4 vCPUs (AMD EPYC).", "Together these used 28 vCPU-minutes."]}}